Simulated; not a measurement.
{"defect": "Sn in place of Ga", "passivant": "H", "place": "2.6 Å into the β-Ga₂O₃ from interface 1, β-Ga₂O₃(-201) under amorphous SiO₂", "stack": "amorphous SiO₂ on β-Ga₂O₃(-201)", "series": ["H beside an impurity on one Ga site of β-Ga₂O₃ (at Ga52) in a stack of amorphous SiO₂ on β-Ga₂O₃(-201), by the impurity"], "model": "The clean cell has 249 atoms and is 10.6 × 10.6 Å in the plane. It repeats 14 Å of β-Ga₂O₃ and 13 Å of amorphous SiO₂, with no vacuum. The periodic stack has 14 Å of β-Ga₂O₃(-201), at its own lattice, and 13 Å of amorphous SiO₂, with two abrupt interfaces and no hydrogen. The glass was melted and quenched between the crystal's faces, with springs to keep the crystal whole, on the learned potential NEP89, and then annealed on the learned potential PET-MAD, while a restraint kept the layers from polarising along the normal. This one was chosen from 8 that r²SCAN relaxed, by their energies, gaps, built-in fields and odd coordinations. r²SCAN aged it by keeping whichever of 210 local disturbances lowered it, and relaxed its atoms and its period. In r²SCAN its highest filled orbital is a tail state, mostly on one O atom. It is one model of many possible local structures. In HSE06 the clean stack has filled states on O up to 0.4 eV over the crystal's valence edge, which can take a hole from a defect.", "method": "Plane-wave PAW DFT in our DFT code, with waves that fade out about a cutoff of 510 eV and end at 561, the one k-point (¼, ¼, ¼) and 0.01 eV of Gaussian smearing. The meta-GGA r²SCAN and the screened hybrid HSE06 each relaxed all the atoms, at a fixed lattice. The learned potential PET-MAD, which knows no charge, relaxed 44 starts of the bare defect and 112 with the passivant, and proposed their forms. Rough neutral single points, and then the relaxed states' orbitals, suggested which charges could be stable with the Fermi level between about -0.3 and 4.4 eV on HSE06's scale below. No charge past ±4 was tried, nor past ±2 in a cell that differs from the clean one only by an O atom or an added H. r²SCAN relaxed the likeliest forms, and any that were built by rule, with the charge +1 or 0 when bare and +2, +1 or 0 with the passivant. In each charge that the bare defect or the passivated one held, it also relaxed any new form among the lowest two that another learned potential found from those forms and 32 or more distortions. For the bare and the passivated defect that search had two rounds, whose starts and forms are counted together, repeats included. The second had more and other distortions, and handed up to twice as many forms to r²SCAN. HSE06 relaxed the lowest of them, and further starts. Each charge's lowest state was then solved again with a free spin and a search for lower electronic states. A charge counts only if it stays at the defect, and its periodic images are removed by this study's own solution of Komsa and Pasquarello's model for layered dielectrics. The single points are only of the charges that HSE06 holds. So small a cell can't show a shallow level. A layer's band edges are calculated apart, in the same functional on a k-mesh, and lined up by the potential at its inner atoms. They are the bulk material's, and lack a thin layer's confinement, though a monolayer's are those of the lone sheet. A crystal's have r²SCAN's shift from spin–orbit coupling, which nothing else has, and a glass's lie in the tails of its bands. No energy has vibrations or temperature.", "known_errors": "Against 10 measured activation energies of H₂'s reaction with dangling bonds and of the H's loss, with zero-point terms, HSE06 was 0.35 eV off on average (16% of their size). That missed our marks, but beat predicting no change between like cases. The others' mean misses were: HISS 0.36 eV (17%), r²SCAN 0.39 eV (18%). At the Si and Ge of a channel, its barriers counted from H₂ in the gas were on average 0.33 eV too low (21%), and its energies to free an H atom 0.48 eV too high (18%). Some of the measured barriers count from H₂ dissolved in the oxide, which could move that first error by 0.1 eV (6%) either way. Those are all in Si, SiGe, SiC or SiO₂, and no other material's, passivant's or step's energy was checked. r²SCAN's anharmonic X–H stretches were on average 2.6% from 12 measured ones, some of them on free surfaces. That failed our check, as it did no better between like cases than predicting no change. Against 10 measured levels of dangling bonds at Si and SiC under SiO₂, HSE06 was 0.58 eV off on average (28% of the gap). That failed our check, as it did no better between like cases than predicting no change. On Si its +1/0 levels were on average 0.31 eV too low (28%), and its 0/−1 levels 0.13 eV too high (12%). On SiC those of a C adatom over a second-layer C, which may not be the measured centre, were 2.01 eV too high (62%). Against 46 measured levels of main-group defects in bulk crystals, placed in the middle of such stacks' channels, HSE06 gave a value for 43, and was 0.13 eV off on average (7% of the gap). That missed our marks, but beat predicting no change between like cases. Against 24 measured levels of transition metals placed likewise, HSE06 was 0.18 eV off on average (13% of the gap). That passed our check. Against 9 measured levels in insulators, which are less surely assigned, HSE06 gave a value for 7, and was 0.54 eV off on average (8% of the insulator's calculated gap), mostly too low. That missed our marks, but beat predicting no change between like cases. Against 36 measured valence offsets at insulators, HSE06 was 0.73 eV off on average (36% of their size), mostly too low. That missed our marks, but beat predicting no change between like cases. HSE06's isotropic hyperfine couplings were a median of 22% from 9 measured ones. That missed our marks, but beat predicting no change between like cases. This stack's HSE06 barrier for holes from β-Ga₂O₃ into amorphous SiO₂, as a mean over its interfaces, is 0.39 eV (39%) under the median of 3 laboratories' measurements, which span 0.8 eV. A 4×4 k-mesh moved r²SCAN's formation energies of seven defects by up to 0.03 eV (about 1%) in a stack on Si that is 12 Å wide, and a Si vacancy's by 0.18 eV (about 5%) in one of 11 Å. The search for forms had one round unless the method says two, and it can miss a lower one, above all in a glass. After one round, a harder search put some charge over 0.1 eV lower in r²SCAN in 18 of 70 random defects, by 0.55 eV on average (19% of those formation energies) and up to 1.3. After two, a third round did so in 8 of 50 others, by 0.47 eV on average (23% of those formation energies) and up to 1.0. A state with fewer than two unpaired electrons had our DFT code's light search for lower electronic states, and its standard one lowered none of 180 such states. In 139 defects, VASP's r²SCAN levels on the same structures differed by 0.02 eV on average (0.8% of the first layer's HSE06 gap). In 73 cases drawn at random, a wider search from another seed found a passivated form over 0.1 eV lower in r²SCAN for 21, by up to 3.44 eV (74% of its binding energy). In 69 cases, VASP's r²SCAN binding energy on the same structures differed by 0.03 eV on average (0.5%).", "notes": ["The lone interstitial: In HSE06's charge +1 it brings the new bond O103–H250. In HSE06's charge −1 it brings the new bond Ga41–H250.", "Bare: None of the other charges that were tried gave HSE06 a deep level in that range. This cell can't show a shallow level.", "With the passivant: In HSE06 these atoms have left their sites in the clean stack, by up to 2.6 Å: in charge 0, Ga57. The energies and levels of such a charge include that rearrangement.", "With the passivant: In charge +1 it lies 1.3 Å into the β-Ga₂O₃ from interface 1, β-Ga₂O₃(-201) under amorphous SiO₂."], "conventions": "Edges, levels and orbitals count from each functional's own valence edge of β-Ga₂O₃, where that layer comes nearest to the bare defect, though a lone interstitial inside that layer counts from the edge at its own place. A built-in field makes that edge vary with depth, which moves any energy that changes the charge. A binding energy is what it takes to remove the passivant, and a reaction energy is negative where passivation gives energy off. An energy at an edge or at mid-gap has the Fermi level there in β-Ga₂O₃, and each defect in its lowest held charge. Atoms keep their numbers in the clean stack, added ones follow those, and z runs across the layers. Each near atom is at its periodic image nearest the defect, so a bond may cross the cell's edge. An IAO charge is an atom's charge in our DFT code's intrinsic atomic orbitals.", "band_edges_eV": {"HSE06": {"β-Ga₂O₃": {"valence": 0.0, "conduction": 4.19}, "amorphous SiO₂": {"valence": -0.84, "conduction": 6.63}}, "HISS": {"β-Ga₂O₃": {"valence": 0.0, "conduction": 5.35}, "amorphous SiO₂": {"valence": -0.89, "conduction": 7.66}}, "TASK": {"β-Ga₂O₃": {"valence": 0.0, "conduction": 4.22}, "amorphous SiO₂": {"valence": -0.94, "conduction": 7.56}}, "r²SCAN": {"β-Ga₂O₃": {"valence": 0.0, "conduction": 3.02}, "amorphous SiO₂": {"valence": -0.85, "conduction": 5.51}}, "G₀W₀ from HSE06, in the bulk crystal, on HSE06's scale, with no like correction to the defect's levels": {"known_error": "G₀W₀'s edges aren't shown to be better than the hybrids'. It has no vertex terms or vibrations, its gap of Si is 1.41 eV, or 26% over the 1.12 measured at room temperature, and a start from r²SCAN made seven crystals' gaps 6 to 15% narrower.", "β-Ga₂O₃": {"valence": -1.09, "conduction": 4.38}}}, "binding_energy_eV": {"against a free H atom": {"with both in charge +1": {"HSE06": 1.32, "HISS": 1.27, "r²SCAN": 1.41}, "at the valence edge": {"HSE06": 5.06, "HISS": 5.64, "r²SCAN": 4.24}, "at mid-gap": {"HSE06": 2.96, "HISS": 2.97, "r²SCAN": 2.73}, "at the conduction edge": {"HSE06": 1.93, "HISS": 2.26, "r²SCAN": 1.74}}, "against interstitial H, as found at one place 5.2 Å into the β-Ga₂O₃": {"at the valence edge, where HSE06 gives that the charge +1": {"HSE06": -0.4}, "at mid-gap, where HSE06 gives that the charge +1": {"HSE06": -0.4}, "at the conduction edge, where HSE06 gives that the charge −1": {"HSE06": 0.37, "r²SCAN": 0.17}}}, "effect on the gap of β-Ga₂O₃": {"bare, it has the charge +1 across the gap, as a fixed charge or an ionised donor; with the passivant, it has a deep level in the gap": ["HSE06", "HISS", "TASK", "r²SCAN"]}, "lowest_held_charges_as_the_Fermi_level_rises_through_that_gap": {"bare": {"HSE06": ["+1"], "HISS": ["+1"], "TASK": ["+1"], "r²SCAN": ["+1"]}, "passivated": {"HSE06": ["+2", "0"], "HISS": ["+2", "0"], "TASK": ["+2", "+1", "0"], "r²SCAN": ["+2", "0"]}}, "charge_transition_levels_eV": {"bare": "No deep level was found.", "passivated": {"+2/+1, which are never the lowest together in HSE06": {"HSE06": 3.74, "HISS": 4.38, "TASK": 3.04, "r²SCAN": 2.83}, "+2/0": {"HSE06": 3.66, "HISS": 4.37, "TASK": 3.05, "r²SCAN": 2.76}, "+1/0, which are never the lowest together in HSE06": {"HSE06": 3.58, "HISS": 4.35, "TASK": 3.07, "r²SCAN": 2.69}}}, "agreement_of_the_functionals": {"spread_of_the_binding_energy_at_mid-gap": "0.24 eV, or 8% of HSE06's binding energy", "all_give_the_reaction_with_the_elements_one_sign": true}, "bare_at_mid-gap_in_HSE06": [{"charge": "+1", "net_spin_moment_mu_B": 0, "atoms": [{"atom": "Sn250", "bonds_angstrom": {"O91": 1.969, "O132": 2.018, "O138": 2.047, "O129": 2.055, "O113": 2.071, "O114": 2.097}, "iao_charge": 1.81}], "new_bonds_angstrom": {"O91–Sn250": 1.97, "O113–Sn250": 2.07, "O114–Sn250": 2.1, "O129–Sn250": 2.05, "O132–Sn250": 2.02, "O138–Sn250": 2.05}, "largest_move_of_a_host_atom_angstrom": {"within 5 Å": 0.13, "beyond": 0.07}, "included_correction_for_periodic_images_eV": 0.05}], "passivated_in_HSE06": [{"charge": "+2", "net_spin_moment_mu_B": 0, "atoms": [{"atom": "Sn250", "bonds_angstrom": {"O91": 1.966, "O132": 2.028, "O138": 2.058, "O129": 2.062, "O113": 2.068, "O114": 2.084}, "iao_charge": 1.82}, {"atom": "H251", "bonds_angstrom": {"O149": 0.998}, "iao_charge": 0.38}], "new_bonds_angstrom": {"O91–Sn250": 1.97, "O113–Sn250": 2.07, "O114–Sn250": 2.08, "O129–Sn250": 2.06, "O132–Sn250": 2.03, "O138–Sn250": 2.06, "O149–H251": 1.0}, "largest_move_of_a_host_atom_angstrom": {"within 5 Å": 0.21, "beyond": 0.1}, "included_correction_for_periodic_images_eV": 0.21, "near_atoms_angstrom": {"O132": [0.74, 0.41, 0.24], "Sn250": [0.05, -1.24, -0.7], "O91": [-1.04, -0.08, -1.86], "O185": [-0.53, -0.46, 2.25], "O138": [-1.6, -1.84, 0.38], "Ga51": [2.28, 0.96, -0.7], "O145": [-2.22, 1.07, 0.92], "O114": [1.91, -0.96, -1.6], "O129": [1.03, -2.36, 0.72], "Si152": [0.5, -1.75, 2.22], "Ga58": [-2.42, -0.63, 1.56], "Ga42": [-0.56, 1.64, -2.39], "O97": [1.16, 2.0, -1.85], "O144": [-0.14, 3.07, 1.07], "O113": [-0.27, -3.12, -1.5], "O135": [2.77, 2.48], "Ga56": [1.51, 3.71, 0.66], "H251": [-3.8, -1.54, -0.22], "Ga53": [-2.21, -3.45, -0.4], "O149": [-4.19, -1.12, 0.6]}}, {"charge": "+1", "net_spin_moment_mu_B": 1, "atoms": [{"atom": "Sn250", "bonds_angstrom": {"O91": 1.975, "O132": 2.008, "O138": 2.028, "O129": 2.06, "O113": 2.1, "O114": 2.106}, "iao_charge": 1.81}, {"atom": "H251", "bonds_angstrom": {"O145": 0.97}, "iao_charge": 0.42}, {"atom": "Ga57", "bonds_angstrom": {"O132": 1.907, "O144": 1.966, "O145": 2.081, "O185": 2.114}, "bond_angles_degrees": [79.9, 80.3, 90.9, 94.9, 104.0, 168.2], "iao_charge": 0.8, "iao_charge_in_the_clean_stack": 1.19}], "new_bonds_angstrom": {"O91–Sn250": 1.97, "O113–Sn250": 2.1, "O114–Sn250": 2.11, "O129–Sn250": 2.06, "O132–Sn250": 2.01, "O138–Sn250": 2.03, "O145–H251": 0.97}, "largest_move_of_a_host_atom_angstrom": {"within 5 Å": 0.51, "beyond": 0.09}, "hirshfeld_spins": {"Ga57": 0.53}, "hyperfine_couplings_MHz": [{"atom": "Ga57", "isotope": "Ga-69", "isotropic": 5936.7, "principal_values": [5865.6, 5873.4, 6071.1]}, {"atom": "Sn250", "isotope": "Sn-119", "isotropic": -280.0, "principal_values": [-287.4, -276.5, -276.2]}, {"atom": "O144", "isotope": "O-17", "isotropic": -141.9, "principal_values": [-163.3, -131.6, -130.8]}, {"atom": "O185", "isotope": "O-17", "isotropic": -91.2, "principal_values": [-112.1, -80.9, -80.7]}], "localised_orbitals": [{"eV": 2.85, "spin": "up", "filling": 1.0, "share_on_the_near_atoms": 0.79, "largest_shares": {"Ga57": 0.49, "O144": 0.09, "O185": 0.09}}], "included_correction_for_periodic_images_eV": 0.05}, {"charge": "0", "net_spin_moment_mu_B": 0, "atoms": [{"atom": "Sn250", "bonds_angstrom": {"O138": 1.986, "O91": 1.989, "O132": 2.039, "O129": 2.05, "O113": 2.114, "O114": 2.118}, "iao_charge": 1.82}, {"atom": "H251", "bonds_angstrom": {"O132": 0.982}, "iao_charge": 0.41}, {"atom": "Ga56", "bonds_angstrom": {"O144": 1.765, "O135": 1.805, "O142": 1.853, "O245": 2.174}, "bond_angles_degrees": [98.3, 99.6, 107.8, 110.4, 117.0, 120.8], "iao_charge": 1.14, "iao_charge_in_the_clean_stack": 1.15}, {"atom": "O102", "bonds_angstrom": {"Ga41": 1.86, "Ga46": 1.914, "Ga47": 2.0}, "bond_angles_degrees": [106.9, 122.9, 124.5], "iao_charge": -0.77, "iao_charge_in_the_clean_stack": -0.74}, {"atom": "Ga57", "bonds_angstrom": {"O145": 2.041, "O125": 2.13}, "bond_angles_degrees": [81.4], "iao_charge": 0.43, "iao_charge_in_the_clean_stack": 1.19}, {"atom": "O132", "bonds_angstrom": {"H251": 0.982, "Ga51": 1.908, "Sn250": 2.039}, "bond_angles_degrees": [106.9, 118.4, 119.9], "iao_charge": -0.74, "iao_charge_in_the_clean_stack": -0.79}, {"atom": "O144", "bonds_angstrom": {"Ga56": 1.765, "Ga47": 1.876}, "bond_angles_degrees": [117.8], "iao_charge": -0.8, "iao_charge_in_the_clean_stack": -0.75}, {"atom": "O185", "bonds_angstrom": {"Si152": 1.566, "Ga58": 1.939}, "bond_angles_degrees": [140.6], "iao_charge": -0.91, "iao_charge_in_the_clean_stack": -0.83}], "new_bonds_angstrom": {"Ga56–O245": 2.17, "Ga57–O125": 2.13, "O91–Sn250": 1.99, "O113–Sn250": 2.11, "O114–Sn250": 2.12, "O129–Sn250": 2.05, "O132–Sn250": 2.04, "O132–H251": 0.98, "O138–Sn250": 1.99}, "broken_bonds_angstrom": {"Ga56–O102": 2.93, "Ga57–O132": 4.24, "Ga57–O144": 2.62, "Ga57–O185": 3.88}, "largest_move_of_a_host_atom_angstrom": {"within 5 Å": 2.61, "beyond": 0.16}, "included_correction_for_periodic_images_eV": 0.0}], "hydrogen's_vibrations_in_r²SCAN": {"charge": "+2", "stretches_with_only_that_bond's_atoms_moving_per_cm": [{"bond": "O149–H251", "length_angstrom": 1.006, "with_H": {"harmonic": 2932, "anharmonic_fundamental": 2493}, "with_D": {"harmonic": 2135, "anharmonic_fundamental": 1910}}], "harmonic_modes_of_its_H_with_all_other_atoms_held_per_cm": [1137, 1294, 2835], "their_zero_point_energy_eV": {"H": 0.326, "D": 0.231}}, "higher_forms_with_the_passivant": {"charge +2": {"r²SCAN": [{"eV_higher": 0.04, "net_spin_moment_mu_B": 0, "new_bonds_angstrom": {"O91–Sn250": 1.97, "O113–Sn250": 2.07, "O114–Sn250": 2.09, "O129–Sn250": 2.06, "O132–Sn250": 2.04, "O138–Sn250": 2.06, "O145–H251": 0.97}, "broken_bonds_angstrom": {"Ga48–O145": 2.32}}, {"eV_higher": 0.11, "net_spin_moment_mu_B": 0, "new_bonds_angstrom": {"O91–Sn250": 1.98, "O95–H251": 1.03, "O113–Sn250": 2.08, "O114–Sn250": 2.09, "O129–Sn250": 2.08, "O132–Sn250": 2.03, "O138–Sn250": 2.06}}, {"eV_higher": 0.4, "net_spin_moment_mu_B": 0, "new_bonds_angstrom": {"O91–Sn250": 1.98, "O110–H251": 0.98, "O113–Sn250": 2.07, "O114–Sn250": 2.1, "O129–Sn250": 2.06, "O132–Sn250": 2.03, "O138–Sn250": 2.06}, "broken_bonds_angstrom": {"Ga48–O110": 2.4}}, {"eV_higher": 0.46, "net_spin_moment_mu_B": 0, "new_bonds_angstrom": {"O84–H251": 1.04, "O91–Sn250": 2.03, "O113–Sn250": 2.09, "O114–Sn250": 2.12, "O129–Sn250": 2.04, "O132–Sn250": 2.0, "O138–Sn250": 2.02}}, {"eV_higher": 0.49, "net_spin_moment_mu_B": 0, "new_bonds_angstrom": {"O91–Sn250": 2.0, "O113–Sn250": 2.06, "O114–Sn250": 2.07, "O129–Sn250": 2.07, "O132–Sn250": 2.04, "O138–Sn250": 2.08, "O145–H251": 1.0}}, {"eV_higher": 0.65, "net_spin_moment_mu_B": 0, "new_bonds_angstrom": {"O91–Sn250": 1.96, "O113–Sn250": 2.08, "O114–Sn250": 2.06, "O129–Sn250": 2.04, "O132–Sn250": 2.02, "O138–Sn250": 2.2, "O138–H251": 0.99}}, {"net_spin_moment_mu_B": 0, "new_bonds_angstrom": {"O91–Sn250": 1.96, "O113–Sn250": 2.07, "O114–Sn250": 2.05, "O129–Sn250": 2.04, "O132–Sn250": 2.01, "O138–Sn250": 2.28, "O138–H251": 0.97}}, {"eV_higher": 0.74, "net_spin_moment_mu_B": 0, "new_bonds_angstrom": {"O91–Sn250": 2.11, "O91–H251": 1.04, "O113–Sn250": 2.05, "O114–Sn250": 2.06, "O129–Sn250": 2.05, "O132–Sn250": 2.03, "O138–Sn250": 2.06}}, {"eV_higher": 0.99, "net_spin_moment_mu_B": 0, "new_bonds_angstrom": {"O91–Sn250": 1.95, "O113–Sn250": 2.04, "O114–Sn250": 2.09, "O129–Sn250": 2.05, "O132–Sn250": 2.21, "O132–H251": 0.97, "O138–Sn250": 2.05}}, {"eV_higher": 1.25, "net_spin_moment_mu_B": 0, "new_bonds_angstrom": {"O91–Sn250": 1.96, "O113–Sn250": 2.06, "O114–Sn250": 2.09, "O129–Sn250": 2.21, "O129–H251": 0.98, "O132–Sn250": 2.02, "O138–Sn250": 2.05}, "broken_bonds_angstrom": {"Ga46–O129": 2.42}}]}, "charge +1": {"HSE06": [{"eV_higher": 0.03, "net_spin_moment_mu_B": 1, "new_bonds_angstrom": {"Ga56–O245": 2.1, "Ga57–O125": 1.93, "O91–Sn250": 1.99, "O113–Sn250": 2.09, "O114–Sn250": 2.11, "O129–Sn250": 2.05, "O132–Sn250": 2.05, "O132–H251": 0.97, "O138–Sn250": 1.99}, "broken_bonds_angstrom": {"Ga56–O102": 2.94, "Ga57–O132": 3.81, "Ga57–O185": 3.71}}], "r²SCAN": [{"eV_higher": 0.39, "net_spin_moment_mu_B": 1, "new_bonds_angstrom": {"O91–Sn250": 2.0, "O113–Sn250": 2.09, "O114–Sn250": 2.09, "O129–Sn250": 2.07, "O132–Sn250": 2.03, "O138–Sn250": 2.04, "O145–H251": 0.98}}, {"eV_higher": 1.03, "net_spin_moment_mu_B": 1, "new_bonds_angstrom": {"O91–Sn250": 2.22, "O91–H251": 1.03, "O113–Sn250": 2.18, "O114–Sn250": 2.17, "O129–Sn250": 2.11, "O132–Sn250": 2.09, "O138–Sn250": 2.13}}]}, "charge 0": {"r²SCAN": [{"eV_higher": 0.05, "net_spin_moment_mu_B": 0, "new_bonds_angstrom": {"Ga56–O245": 2.21, "Ga57–O121": 2.28, "Ga57–O125": 2.13, "O91–Sn250": 2.02, "O113–Sn250": 2.16, "O114–Sn250": 2.14, "O129–Sn250": 2.09, "O132–Sn250": 1.95, "O138–Sn250": 2.02, "O145–H251": 0.99}, "broken_bonds_angstrom": {"Ga56–O102": 2.94, "Ga57–O132": 5.43, "Ga57–O144": 3.76, "Ga57–O145": 2.57, "Ga57–O185": 4.79}}, {"eV_higher": 0.11, "net_spin_moment_mu_B": 0, "new_bonds_angstrom": {"Ga56–O245": 2.11, "Ga57–O125": 2.12, "O91–Sn250": 2.01, "O113–Sn250": 2.21, "O114–Sn250": 2.14, "O129–Sn250": 2.09, "O132–Sn250": 1.97, "O138–Sn250": 2.01, "O144–H251": 1.0}, "broken_bonds_angstrom": {"Ga56–O102": 2.99, "Ga57–O132": 4.57, "Ga57–O144": 3.07, "Ga57–O185": 4.14}}, {"eV_higher": 0.54, "net_spin_moment_mu_B": 0, "new_bonds_angstrom": {"O91–Sn250": 1.99, "O113–Sn250": 2.14, "O114–Sn250": 2.13, "O129–Sn250": 2.08, "O132–Sn250": 1.99, "O138–Sn250": 2.01, "O145–H251": 0.97}, "broken_bonds_angstrom": {"Ga57–O145": 2.35, "Ga57–O185": 2.36}}, {"eV_higher": 1.3, "net_spin_moment_mu_B": 0, "new_bonds_angstrom": {"O91–Sn250": 2.26, "O91–H251": 1.02, "O114–Sn250": 2.31, "O129–Sn250": 2.2, "O132–Sn250": 2.13, "O138–Sn250": 2.22}}]}}, "run_times": ["r²SCAN relaxation in our DFT code, 2 runs (249 to 250 atoms): 51 to 233 s each on 16 vCPUs (AMD EPYC, Intel Xeon Platinum 8488C).", "search of the defect's forms with the learned potential PET-MAD, 6 runs (249 to 250 atoms): 176 to 706 s each on 16 vCPUs (AMD EPYC, Intel Xeon).", "r²SCAN single point with a search for lower states in our DFT code (249 atoms): 101 s on 16 vCPUs (AMD EPYC).", "r²SCAN rough single points on the proposed forms in our DFT code, 16 runs (249 to 250 atoms): 110 to 239 s each on 16 vCPUs (AMD EPYC, AMD EPYC 9755, Intel Xeon, Intel Xeon 6975P-C).", "r²SCAN relaxation in our DFT code, 56 runs (249 to 250 atoms): 11 to 24 s each on one H100.", "relaxations with a learned potential, and not DFT, 15 runs (249 to 250 atoms): 5 to 16 s each on one shared H100.", "r²SCAN single point with a search for lower states in our DFT code, 8 runs (249 to 250 atoms): 12 to 15 s each on one H100.", "HSE06 relaxation in our DFT code (249 atoms): 293 s on 16 vCPUs (AMD EPYC).", "HSE06 single point with a search for lower states in our DFT code (249 atoms): 37 s on one H200.", "HSE06 relaxation in our DFT code, 12 runs (249 to 250 atoms): 15 to 32 s each on one H100.", "HSE06 single point with a search for lower states in our DFT code, 7 runs (249 to 250 atoms): 35 to 58 s each on one H100.", "HISS single point with a search for lower states in our DFT code, 5 runs (249 to 250 atoms): 51 to 61 s each on one H100.", "TASK single point with a search for lower states in our DFT code, 4 runs (249 to 250 atoms): 12 to 16 s each on one H100.", "TASK single point with a search for lower states in our DFT code (249 atoms): 143 s on 16 vCPUs (AMD EPYC).", "r²SCAN displacements of hydrogen in our DFT code (250 atoms): 661 s on 16 vCPUs (Intel Xeon 6975P-C)."]}